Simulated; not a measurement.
{"material": "amorphous Ba₂Y₂O₅ on InP", "family": "amorphous insulators on silicon, germanium and other cubic channels", "design": {"channel": "InP", "host": "Y", "guest": "Ba", "share": 0.5, "nitrogen": 0}, "what": "one cell of amorphous Ba₂Y₂O₅", "formula": "Ba20Y20O50", "method": "Quenched from the melt with the learned potential PET-MAD, which also gave the vibrations, and relaxed with its cell in r²SCAN (our DFT code). The gap with vibrations is from one snapshot, so its difference from the gap at rest is noisy. A gap is at Γ. It passes over one filled level for every 20 anions, and up to as many empty ones that are spread over fewer than ten atoms. The optical permittivity is from r²SCAN in VASP.", "check_against_measurements": {"summary": "This method failed its check, against internal photoemission from one group on 12 channels and photoemission from seven groups on silicon. Between channels, a change in the insulator's conduction edge over the channel's valence edge was 0.68 eV off (root mean square), where 0.5 was allowed and predicting no change gives 0.70. A change of insulator was 0.69 eV off for electrons, against 0.64, and 0.87 for holes, against 0.92. Without silica, both were about twice as far off as predicting no change. Against internal photoemission, the conduction edges of insulators other than silica lay 0.5 eV too low on silicon, on average, and 0.5 eV too high on germanium. Barriers for holes were 0.7 eV too high on average, and Al₂O₃'s and HfO₂'s on silicon 0.9 to 2.3 eV too high. Nine of the alloy channels weren't compared, SiGe among them. The channel's gap, which the barrier for electrons subtracts, is unchecked, as are the density, the permittivity and the bonds.", "properties": {}}, "caveats": ["By our own rule, a cell is partly crystallised if its cations' strongest Bragg peak is over half a perfect crystal's. Glassy ones have 0.15 to 0.4 of it, and some lie between.", "The hybrid's gaps of these glasses can miss those of real films by about 2 eV either way. Silica's is 9.9 eV against a measured 8.9 (Afanas'ev and Stesmans, 2000)."], "quench_ps": 13.8, "partly_crystallised": false, "density_g_cm3": 5.029, "optical_permittivity_zz": 3.642, "gap_ev": {"r2scan": 3.224, "hse06": 4.133, "dielectric_dependent_pbe0": 5.067, "dielectric_dependent_pbe0_with_vibrations": 5.067}, "cations": {"Ba": {"anions_around": 5.05, "median_bond_angstrom": 2.678}, "Y": {"anions_around": 5.7, "median_bond_angstrom": 2.266}}, "largest_force_left_ev_angstrom": 0.053, "structure_from_learned_potential": {"lattice_angstrom": [[12.052, 0.0, 0.0], [0.0, 12.052, 0.0], [0.0, 0.0, 12.052]], "sites_fractional": [["Ba", 0.3899, 0.4307, 0.5866], ["Y", 0.0173, 0.1404, 0.8036], ["Y", 0.7528, 0.0789, 0.3063], ["Ba", 0.8711, 0.1521, 0.5646], ["Y", 0.3076, 0.852, 0.467], ["Ba", 0.0406, 0.9252, 0.3337], ["Y", 0.5069, 0.7481, 0.0318], ["Y", 0.2871, 0.6003, 0.0042], ["O", 0.1796, 0.9863, 0.1585], ["Ba", 0.3908, 0.0906, 0.784], ["O", 0.1854, 0.0857, 0.7596], ["O", 0.4534, 0.3828, 0.1924], ["Ba", 0.6032, 0.8257, 0.7057], ["Y", 0.5557, 0.5461, 0.1889], ["O", 0.568, 0.0862, 0.2531], ["O", 0.5937, 0.038, 0.7295], ["O", 0.5013, 0.8374, 0.4606], ["Ba", 0.3473, 0.1156, 0.1923], ["O", 0.6417, 0.7442, 0.9042], ["Y", 0.0341, 0.6747, 0.1192], ["Ba", 0.9261, 0.3872, 0.333], ["O", 0.5999, 0.7335, 0.2005], ["Ba", 0.6361, 0.2599, 0.7795], ["O", 0.0698, 0.5131, 0.2048], ["O", 0.7912, 0.0491, 0.1279], ["Y", 0.2861, 0.8295, 0.1968], ["Y", 0.5382, 0.5502, 0.8345], ["O", 0.3775, 0.6637, 0.1579], ["Ba", 0.2801, 0.5092, 0.2885], ["Y", 0.1403, 0.9401, 0.6656], ["O", 0.4797, 0.5408, 0.0083], ["Ba", 0.1848, 0.2019, 0.5319], ["O", 0.9243, 0.3225, 0.1378], ["Ba", 0.5729, 0.3193, 0.354], ["O", 0.1045, 0.5689, 0.9668], ["O", 0.5043, 0.5292, 0.3829], ["Y", 0.7875, 0.6209, 0.9181], ["Y", 0.3117, 0.711, 0.7192], ["O", 0.9722, 0.5224, 0.7078], ["Y", 0.0391, 0.6481, 0.8207], ["O", 0.2225, 0.4014, 0.4669], ["O", 0.8374, 0.2194, 0.778], ["O", 0.4834, 0.6312, 0.684], ["O", 0.6838, 0.6864, 0.55], ["O", 0.8916, 0.467, 0.9538], ["O", 0.3296, 0.8903, 0.66], ["O", 0.4052, 0.1711, 0.9892], ["O", 0.6996, 0.5615, 0.0637], ["O", 0.4532, 0.3942, 0.8154], ["O", 0.8577, 0.7113, 0.7565], ["Y", 0.7644, 0.3917, 0.0763], ["Ba", 0.5241, 0.0636, 0.5245], ["O", 0.7246, 0.9079, 0.3294], ["Y", 0.5082, 0.6635, 0.5011], ["O", 0.259, 0.4121, 0.0213], ["O", 0.1855, 0.7514, 0.0659], ["O", 0.0404, 0.2759, 0.6687], ["Y", 0.5434, 0.8945, 0.2851], ["Y", 0.4411, 0.3507, 0.0136], ["O", 0.135, 0.7888, 0.7665], ["O", 0.3825, 0.713, 0.8925], ["Ba", 0.225, 0.3614, 0.809], ["O", 0.4557, 0.9047, 0.1027], ["O", 0.8915, 0.5491, 0.4769], ["O", 0.3187, 0.6754, 0.5318], ["O", 0.3912, 0.2187, 0.6025], ["O", 0.9246, 0.7285, 0.9769], ["O", 0.0015, 0.0141, 0.9327], ["O", 0.6895, 0.1701, 0.4613], ["O", 0.2118, 0.5593, 0.738], ["Ba", 0.7844, 0.8392, 0.1183], ["Ba", 0.1875, 0.9271, 0.9526], ["O", 0.1674, 0.9731, 0.4948], ["O", 0.9676, 0.0033, 0.6815], ["O", 0.7138, 0.4996, 0.7786], ["Ba", 0.9837, 0.1226, 0.1147], ["Ba", 0.1051, 0.5627, 0.5377], ["Ba", 0.8606, 0.9052, 0.8296], ["Y", 0.9244, 0.3753, 0.7965], ["Ba", 0.6019, 0.0864, 0.0375], ["O", 0.1994, 0.7711, 0.3382], ["O", 0.7126, 0.4275, 0.2515], ["O", 0.9273, 0.1298, 0.3506], ["O", 0.9325, 0.766, 0.2342], ["Ba", 0.7763, 0.6783, 0.355], ["O", 0.3685, 0.9474, 0.3212], ["O", 0.0499, 0.2904, 0.9086], ["Y", 0.0593, 0.4129, 0.0472], ["Y", 0.8083, 0.5873, 0.6358], ["O", 0.6311, 0.2956, 0.9948]]}, "structure_after_r2scan": {"lattice_angstrom": [[12.199, 0.067, -0.044], [0.067, 11.777, -0.259], [-0.044, -0.259, 12.244]], "sites_fractional": [["Ba", 0.3989, 0.4237, 0.5851], ["Y", 0.0255, 0.1438, 0.7929], ["Y", 0.7482, 0.0851, 0.3004], ["Ba", 0.8895, 0.1635, 0.5524], ["Y", 0.3072, 0.8512, 0.4621], ["Ba", 0.0409, 0.9349, 0.3351], ["Y", 0.4937, 0.7397, 0.0444], ["Y", 0.2738, 0.6027, 0.0031], ["O", 0.1742, 0.0053, 0.1561], ["Ba", 0.4004, 0.0736, 0.7758], ["O", 0.1917, 0.0872, 0.751], ["O", 0.4639, 0.375, 0.1871], ["Ba", 0.6055, 0.8104, 0.7325], ["Y", 0.5691, 0.5349, 0.1933], ["O", 0.5652, 0.093, 0.2543], ["O", 0.615, 0.0305, 0.7509], ["O", 0.4964, 0.8411, 0.4529], ["Ba", 0.3454, 0.133, 0.1941], ["O", 0.6261, 0.7294, 0.9204], ["Y", 0.0311, 0.6853, 0.1229], ["Ba", 0.9142, 0.3843, 0.3263], ["O", 0.5886, 0.7341, 0.2024], ["Ba", 0.6431, 0.2649, 0.7812], ["O", 0.0772, 0.5258, 0.1952], ["O", 0.7828, 0.0441, 0.123], ["Y", 0.2777, 0.8455, 0.1909], ["Y", 0.5239, 0.5546, 0.8388], ["O", 0.3571, 0.6733, 0.151], ["Ba", 0.2738, 0.5507, 0.3117], ["Y", 0.1394, 0.9294, 0.6663], ["O", 0.4878, 0.5407, 0.0171], ["Ba", 0.2135, 0.1847, 0.5316], ["O", 0.9337, 0.321, 0.131], ["Ba", 0.5657, 0.3133, 0.3553], ["O", 0.0962, 0.5725, 0.9561], ["O", 0.5249, 0.5374, 0.3767], ["Y", 0.7765, 0.6151, 0.9268], ["Y", 0.3087, 0.6952, 0.708], ["O", 0.9627, 0.5424, 0.7244], ["Y", 0.0134, 0.678, 0.8383], ["O", 0.243, 0.3792, 0.4555], ["O", 0.8497, 0.2221, 0.7672], ["O", 0.4839, 0.6289, 0.6798], ["O", 0.6837, 0.7014, 0.5607], ["O", 0.8851, 0.4608, 0.9535], ["O", 0.325, 0.8809, 0.6589], ["O", 0.3985, 0.1667, 0.9845], ["O", 0.7148, 0.5584, 0.0814], ["O", 0.4586, 0.3869, 0.8216], ["O", 0.8342, 0.732, 0.7723], ["Y", 0.7702, 0.3808, 0.0736], ["Ba", 0.5619, 0.0487, 0.5364], ["O", 0.7117, 0.9162, 0.3364], ["Y", 0.5123, 0.6684, 0.5017], ["O", 0.26, 0.4145, 0.0135], ["O", 0.1731, 0.7673, 0.0561], ["O", 0.0515, 0.2944, 0.6583], ["Y", 0.5323, 0.903, 0.2849], ["Y", 0.4431, 0.3508, 0.0118], ["O", 0.1377, 0.7742, 0.7608], ["O", 0.3772, 0.6928, 0.8855], ["Ba", 0.2409, 0.3424, 0.8109], ["O", 0.4422, 0.9086, 0.1078], ["O", 0.8788, 0.5429, 0.4897], ["O", 0.3266, 0.6695, 0.5152], ["O", 0.4124, 0.1961, 0.6066], ["O", 0.9121, 0.7276, 0.9895], ["O", 0.0075, 0.0189, 0.9165], ["O", 0.7015, 0.1769, 0.4622], ["O", 0.2487, 0.52, 0.7027], ["Ba", 0.7709, 0.8286, 0.1243], ["Ba", 0.1972, 0.943, 0.9507], ["O", 0.1622, 0.9642, 0.4998], ["O", 0.9699, 0.0044, 0.6721], ["O", 0.7041, 0.508, 0.7796], ["Ba", 0.9787, 0.1139, 0.11], ["Ba", 0.0927, 0.5004, 0.5617], ["Ba", 0.8379, 0.9469, 0.8194], ["Y", 0.9336, 0.3818, 0.7972], ["Ba", 0.5917, 0.082, 0.0369], ["O", 0.2016, 0.7739, 0.3273], ["O", 0.715, 0.4026, 0.2467], ["O", 0.9233, 0.1341, 0.3395], ["O", 0.9284, 0.7751, 0.2414], ["Ba", 0.7771, 0.6946, 0.3714], ["O", 0.3588, 0.9596, 0.3243], ["O", 0.0561, 0.2944, 0.9002], ["Y", 0.0627, 0.4165, 0.043], ["Y", 0.8011, 0.5957, 0.6462], ["O", 0.6334, 0.2892, 0.9896]]}, "run_times": ["r²SCAN and HSE06 on the channel's crystal in our DFT code (8 atoms): 28 s on 16 vCPUs (AMD EPYC).", "melt, quench and vibrations of the glass with PET-MAD, 6 runs (90 atoms): 1,698 to 1,797 s each on 4 vCPUs (AMD EPYC).", "r²SCAN relaxation of the glass in our DFT code, 6 runs (90 atoms): 256 to 792 s each on 16 vCPUs (AMD EPYC, Intel Xeon).", "levels of the glass in our DFT code, once with HSE06 and twice with dielectric-dependent PBE0, 6 runs (90 atoms): 210 to 489 s each on 16 vCPUs (AMD EPYC).", "melt and quench of the insulator on the channel with PET-MAD, 10 runs (226 atoms): 480 to 1,167 s each on 16 vCPUs (AMD EPYC, Intel Xeon).", "r²SCAN relaxation of the stack in our DFT code, 10 runs (226 atoms): 223 to 738 s each on 16 vCPUs (AMD EPYC, Intel Xeon)."]}